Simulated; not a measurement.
{"material": "amorphous As₃₀Se₅₉Te₁₁", "family": "selector and phase-change alloys", "design": {"base": "Se", "second": "Te", "second_percent": 11, "third": "As", "third_percent": 30, "fourth": null, "fourth_percent": 0}, "nominal_atomic_percent": {"As": 30.0, "Se": 59.0, "Te": 11.0}, "method": "One cell of this glass, which learned potentials quenched from the melt and DFT then relaxed. One cell's values scatter about the glass's. The melts were cooled under a load, which was chosen to bring six trial glasses near their measured densities. So fast a quench leaves more disorder than a real glass has, and the composition may really crystallise or unmix. The cells were relaxed in r²SCAN+rVV10 at one k-point, without spin, first by VASP and then more tightly by our DFT code, which moved this cell's atoms by up to 0.78 Å. The density, the neighbours, the spectrum and HSE06's levels are our DFT code's, of the cells as it left them. The moduli, the formation energy and any dielectric constant are VASP's, of the cells as VASP had left them. A cell counts as relaxed if no force is over 0.15 eV/Å. A learned potential proposes how the ions follow a strain or a field, and directions in which it slides are pinned. That can leave one cell's modulus a fifth too high. The moduli are Voigt's averages, an upper bound. Neighbours are counted within 0.4 Å of the sum of their covalent radii but not across four-membered rings, and their means are over the atoms. The mean bond length averages each kind of bond's median. The formation energy is from the elements' crystals and molecules, whose runs had their own cutoff and k-meshes, with no correction. The electrons' responses are plain r²SCAN's. The spectrum is our DFT code's, of independent electrons on a 2×2×2 mesh, with the empty bands raised by HSE06's shift. Tauc's line is fitted where α is 100,000 to 400,000 per cm. The index is at 1550 nm, from that spectrum alone. The index leaves out the defects' absorption, below the Tauc gap or under 0.25 eV in r²SCAN. From that cut up to the foot of the range of Tauc's fit, or to 0.2 eV above the cut if that is higher, ε₂ is capped by a curve of Tauc's form, (1 − cut/E)², which is scaled to meet the spectrum there, so that ε₂ falls to zero with no step. That shape is a choice. The cut, and the share of ε₂ that the cap keeps, are the whole glass's. A nearly gapless cell's index can be a fifth from the others'.", "check_against_measurements": {"summary": "Against measurements on chalcogenide films and glasses, this method's mean error, and its root-mean-square error in a change, were: density 3% low and 4% (32 cases, and 1 with no value); Young's modulus 14% low and 20% (32 cases); index 7% high and 11% (18 cases); dielectric constant κ 4% high and 24% (8 cases, and 2 with no value); Tauc gap 22% low and 29% (27 cases). Over amorphous materials of all sorts, they were 1% high and 2% for 50 bond lengths, and 1% high and 13% for 53 coordination numbers. Between like materials the Tauc gap did no better than predicting no change. There were too few cases to judge dielectric constant κ. No formation energy or thermal conductivity was compared. The check didn't have the cap on the spectrum, or our DFT code's relaxation, spectra and levels, so the errors with those are untested.", "properties": {"density": {"bar": "met", "least_change_taken_as_resolved": "10%"}, "Young's modulus": {"bar": "missed, with an error in a change of 20%, against a bar of 13% and 44% for predicting no change", "least_change_taken_as_resolved": "22%"}, "refractive index": {"bar": "missed, with an error in a change of 11%, against a bar of 3.5% and 22% for predicting no change", "least_change_taken_as_resolved": "13%"}, "mean bond length": {"bar": "missed, with an error in a change of 2.7% among films, against a bar of 2% and 22% for predicting no change", "least_change_taken_as_resolved": "4%"}, "mean coordination number": {"bar": "missed, with an error in a change of 13% (15% among films), against a bar of 10% and 69% for predicting no change", "least_change_taken_as_resolved": "17%"}}, "failed": {"Tauc gap, between like materials": "an error in a change of 29%, against a bar of 9% and 24% for predicting no change"}}, "atoms_in_the_cell": {"As": 30, "Se": 59, "Te": 11}, "density_g_per_cm3": 4.546, "youngs_modulus_gpa": null, "mean_coordination": 2.3, "mean_bond_length_angstrom": 2.454, "formation_energy_ev_per_atom": 0.006, "refractive_index": 2.967, "tauc_gap_ev": 1.329, "bulk_modulus_gpa": null, "shear_modulus_gpa": null, "hse06_gap_between_levels_at_gamma_ev": 0.861, "failures": ["It gave no response to a field. As VASP had left it, its ε∞ was very uneven or far too large, as a level in the gap can make it, and is left out."], "structure_from_the_learned_potential": {"cubic_cell_side_angstrom": 14.428, "positions_angstrom": {"As": [[7.662, 8.523, 4.099], [12.319, 5.018, 2.026], [7.693, 8.522, 12.955], [14.297, 1.49, 0.688], [14.151, 11.914, 5.58], [6.804, 11.416, 8.762], [7.351, 5.054, 12.073], [10.597, 8.132, 1.425], [1.578, 0.566, 9.42], [10.642, 12.7, 10.88], [7.103, 2.657, 3.928], [5.064, 13.538, 1.823], [5.832, 4.223, 8.915], [9.146, 0.31, 2.15], [14.354, 2.364, 5.046], [9.167, 2.532, 6.33], [5.225, 1.588, 7.305], [6.818, 11.69, 12.259], [11.308, 2.789, 1.346], [11.39, 11.02, 3.204], [0.702, 10.027, 8.135], [0.218, 9.647, 13.849], [3.726, 6.809, 2.746], [5.349, 6.448, 5.739], [9.104, 9.222, 7.818], [8.988, 11.844, 0.523], [9.597, 12.706, 7.272], [2.376, 12.936, 3.468], [10.611, 1.714, 9.915], [1.116, 14.293, 12.549]], "Se": [[3.82, 8.753, 4.187], [10.055, 5.797, 1.676], [11.669, 8.609, 3.524], [0.98, 12.057, 14.336], [3.553, 11.589, 1.82], [6.666, 9.173, 7.882], [12.199, 0.155, 10.789], [11.363, 1.492, 6.605], [0.6, 1.889, 11.195], [12.609, 1.03, 2.359], [6.075, 1.467, 12.513], [12.364, 3.438, 9.789], [6.999, 5.426, 14.426], [14.173, 14.419, 7.939], [7.775, 0.78, 5.338], [8.614, 13.826, 10.569], [5.373, 12.264, 7.006], [8.322, 8.904, 1.801], [3.519, 7.77, 8.918], [0.433, 3.932, 6.808], [11.23, 11.75, 8.699], [8.607, 10.223, 11.484], [5.715, 9.89, 3.438], [5.183, 11.342, 10.521], [11.398, 4.681, 8.066], [2.211, 8.701, 12.868], [6.706, 6.341, 3.74], [9.27, 14.151, 14.233], [5.853, 9.9, 13.672], [6.807, 7.18, 11.117], [0.767, 9.393, 1.775], [3.503, 5.28, 4.616], [12.13, 5.23, 4.43], [1.871, 2.32, 3.539], [9.459, 2.429, 11.96], [1.6, 7.847, 7.571], [1.011, 0.433, 5.993], [13.647, 11.885, 3.213], [9.405, 7.147, 6.699], [9.31, 10.722, 5.91], [6.59, 4.583, 6.643], [3.711, 3.103, 8.489], [12.759, 2.774, 13.799], [7.19, 1.648, 1.751], [1.503, 12.92, 10.622], [8.292, 12.508, 2.722], [13.2, 7.079, 13.758], [13.893, 9.946, 10.165], [2.122, 11.439, 5.318], [11.357, 11.258, 0.814], [3.103, 6.03, 10.437], [0.917, 3.44, 1.717], [3.571, 0.691, 0.774], [13.523, 13.209, 13.336], [6.97, 2.09, 8.94], [13.491, 9.693, 6.386], [9.369, 3.536, 4.128], [4.447, 14.048, 4.111], [4.278, 13.971, 8.191]], "Te": [[4.383, 3.345, 12.07], [9.435, 6.029, 9.184], [10.044, 4.946, 12.088], [11.182, 13.714, 5.384], [4.39, 14.083, 13.026], [0.196, 5.688, 4.959], [12.14, 8.038, 9.834], [1.101, 6.894, 1.918], [4.469, 4.894, 14.346], [11.384, 8.33, 12.439], [1.014, 6.643, 11.891]]}}, "structure_relaxed_by_dft": {"cubic_cell_side_angstrom": 14.48, "positions_angstrom": {"As": [[7.632, 8.663, 4.215], [12.175, 4.989, 2.185], [7.657, 8.758, 13.175], [14.175, 1.56, 0.538], [14.248, 11.838, 5.688], [6.95, 11.389, 8.649], [7.175, 5.36, 11.995], [10.574, 8.247, 1.404], [1.517, 0.676, 9.34], [10.734, 12.773, 10.801], [6.947, 2.53, 3.872], [5.041, 13.555, 1.766], [5.821, 4.294, 8.864], [9.074, 0.27, 2.011], [0.121, 2.557, 4.818], [9.116, 2.57, 6.269], [5.219, 1.512, 7.434], [6.889, 11.919, 12.202], [11.172, 2.823, 1.32], [11.561, 11.068, 3.228], [1.122, 9.663, 7.909], [14.345, 9.891, 14.353], [3.972, 6.909, 2.641], [5.268, 6.402, 5.714], [9.266, 9.129, 7.74], [8.961, 11.742, 0.67], [9.812, 12.621, 7.149], [2.377, 13.087, 3.501], [10.447, 1.776, 10.032], [1.025, 14.315, 12.456]], "Se": [[3.843, 8.794, 4.183], [10.012, 5.916, 1.718], [11.782, 8.627, 3.439], [0.728, 12.215, 0.067], [3.482, 11.646, 1.889], [6.832, 9.223, 7.588], [12.136, 0.276, 10.795], [11.285, 1.534, 6.655], [0.606, 1.905, 11.247], [12.582, 1.099, 2.303], [6.059, 1.084, 12.374], [12.237, 3.51, 9.97], [6.874, 5.524, 14.365], [14.238, 0.235, 7.745], [7.726, 0.761, 5.392], [8.662, 13.828, 10.45], [5.403, 12.317, 7.039], [8.29, 8.996, 1.91], [3.583, 7.692, 9.441], [0.763, 4.151, 6.497], [11.451, 11.803, 8.663], [8.886, 10.498, 12.018], [5.672, 10.051, 3.503], [5.461, 10.993, 10.482], [11.34, 4.744, 8.211], [1.735, 9.279, 12.926], [6.699, 6.483, 3.762], [9.118, 13.991, 14.198], [5.895, 10.3, 13.816], [6.851, 7.607, 11.201], [0.95, 9.332, 1.993], [3.524, 5.321, 4.38], [11.88, 5.013, 4.611], [1.957, 2.442, 3.204], [9.24, 2.461, 12.072], [1.785, 7.339, 7.917], [1.158, 0.664, 5.903], [13.825, 11.929, 3.295], [9.45, 7.032, 6.636], [9.782, 10.576, 5.844], [6.483, 4.509, 6.545], [3.721, 3.027, 8.644], [12.591, 2.879, 13.795], [7.021, 1.507, 1.703], [1.303, 13.023, 10.429], [8.346, 12.575, 2.85], [13.12, 7.168, 14.123], [14.348, 9.774, 9.988], [2.207, 11.768, 5.501], [11.432, 11.385, 0.873], [3.266, 6.229, 11.224], [0.843, 3.529, 1.448], [3.467, 0.528, 0.613], [13.432, 13.304, 13.31], [7.015, 2.206, 8.972], [13.928, 9.456, 6.191], [9.184, 3.475, 4.002], [4.481, 14.181, 4.055], [4.402, 13.941, 8.416]], "Te": [[4.497, 3.079, 12.078], [9.298, 6.086, 9.15], [9.821, 4.969, 12.07], [11.264, 13.882, 5.315], [4.275, 13.854, 12.988], [14.046, 6.097, 5.331], [13.553, 7.376, 10.121], [1.204, 6.832, 1.788], [4.532, 4.38, 14.477], [11.788, 8.077, 12.127], [1.164, 6.831, 12.852]]}}, "structure_as_vasp_had_left_it": {"cubic_cell_side_angstrom": 14.458, "positions_angstrom": {"As": [[7.628, 8.571, 4.138], [12.183, 4.93, 2.172], [7.557, 8.673, 13.098], [14.202, 1.5, 0.625], [14.224, 12.017, 5.58], [6.868, 11.357, 8.658], [7.271, 5.236, 11.982], [10.6, 8.201, 1.384], [1.569, 0.71, 9.39], [10.715, 12.731, 10.81], [6.94, 2.515, 3.901], [5.117, 13.615, 1.764], [5.854, 4.263, 8.874], [9.099, 0.265, 2.036], [0.085, 2.615, 4.888], [9.156, 2.514, 6.274], [5.243, 1.511, 7.389], [6.802, 11.856, 12.177], [11.173, 2.752, 1.349], [11.567, 11.053, 3.164], [0.917, 10.06, 8.103], [0.043, 9.755, 14.197], [3.826, 6.781, 2.77], [5.374, 6.401, 5.744], [9.198, 9.111, 7.742], [8.966, 11.744, 0.585], [9.725, 12.579, 7.14], [2.449, 13.135, 3.497], [10.498, 1.762, 9.996], [1.076, 14.315, 12.502]], "Se": [[3.843, 8.749, 4.243], [10.033, 5.866, 1.686], [11.808, 8.609, 3.412], [0.908, 12.107, 14.415], [3.552, 11.685, 1.892], [6.758, 9.184, 7.614], [12.158, 0.236, 10.781], [11.327, 1.447, 6.607], [0.63, 1.937, 11.281], [12.595, 1.062, 2.379], [6.095, 1.202, 12.393], [12.309, 3.469, 9.914], [7.107, 5.33, 14.371], [14.25, 0.256, 7.812], [7.747, 0.724, 5.381], [8.655, 13.809, 10.486], [5.369, 12.274, 6.998], [8.305, 8.957, 1.852], [3.452, 7.632, 9.308], [0.679, 4.242, 6.582], [11.376, 11.771, 8.644], [8.729, 10.376, 11.826], [5.659, 9.947, 3.431], [5.314, 11.034, 10.454], [11.403, 4.772, 8.212], [1.81, 8.96, 12.704], [6.673, 6.392, 3.697], [9.157, 14.027, 14.178], [5.833, 10.236, 13.794], [6.611, 7.429, 11.238], [1.403, 9.244, 1.703], [3.533, 5.27, 4.608], [11.844, 4.954, 4.596], [1.965, 2.517, 3.315], [9.355, 2.498, 12.062], [1.712, 7.81, 7.723], [1.154, 0.724, 5.947], [13.857, 11.798, 3.194], [9.42, 7.012, 6.647], [9.678, 10.536, 5.824], [6.584, 4.499, 6.577], [3.741, 3.036, 8.584], [12.61, 2.762, 13.809], [7.057, 1.521, 1.711], [1.411, 13.027, 10.48], [8.348, 12.511, 2.783], [13.128, 7.177, 14.131], [14.116, 9.978, 10.167], [2.21, 11.749, 5.435], [11.426, 11.294, 0.796], [2.797, 5.87, 10.688], [0.904, 3.507, 1.476], [3.512, 0.615, 0.666], [13.503, 13.21, 13.324], [7.023, 2.157, 8.972], [13.734, 9.744, 6.367], [9.173, 3.478, 4.029], [4.577, 14.189, 4.072], [4.363, 13.928, 8.337]], "Te": [[4.529, 3.213, 12.107], [9.339, 6.074, 9.174], [9.962, 5.006, 12.07], [11.2, 13.773, 5.271], [4.301, 13.958, 12.986], [13.908, 6.155, 5.407], [12.953, 7.715, 10.043], [1.044, 6.767, 1.979], [4.656, 4.486, 0.062], [11.593, 8.296, 12.353], [0.946, 6.604, 12.539]]}}, "notes_on_the_results": {"why_null": "Values of youngs_modulus_gpa, bulk_modulus_gpa and shear_modulus_gpa that aren't known to be sound are left out."}, "run_times": ["melt and quench on a learned NEP in LAMMPS, and an anneal on PET-MAD-S 1.6, 6 runs (100 atoms): 790 to 822 s each on 4 vCPUs (Intel Xeon).", "r²SCAN+rVV10 relaxation in our DFT code, 6 runs (100 atoms): 97 to 396 s each on 8 vCPUs (AMD EPYC, Intel Xeon).", "r²SCAN optical spectrum and HSE06 levels in our DFT code, 6 runs (100 atoms): 118 to 358 s each on 16 vCPUs (AMD EPYC, Intel Xeon)."]}